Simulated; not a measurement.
{"formula": "BaYAgS3", "space_group": "Cmcm", "property": "spin–orbit splittings at the band edges", "method": {"name": "r²SCAN with spin–orbit coupling", "program": "dft", "known_error": "In our tests on 11 semiconductors with no atom heavier than tellurium, r²SCAN's split-off energies were typically 5% under the measured ones (in Carrier and Wei, arXiv:cond-mat/0403409), while its gaps are usually too narrow, and its spin splittings have had only one test against measurement (Sakano et al., arXiv:1205.3005)."}, "notes": ["The bands, and so the gap, were made self-consistent with spin–orbit coupling, with no atom moved.", "The crystal has an inversion, which with time reversal keeps every level twofold, so no band's spins are split.", "Coordinates of k are in the reciprocal axes of the conventional cell.", "The remaining notes are on the crystal's structure and ground state.", "r²SCAN puts Cu's and Ag's filled d levels too high, so such a compound's gap is typically 0.6 to 1.1 eV too narrow, and can close."], "values": {"r²SCAN_gap_without_the_coupling_eV": 1.99, "r²SCAN_gap_with_the_coupling_eV": 1.99, "valence_top_at": "Γ", "conduction_bottom_at": "zone-boundary point k = (0, 1, 0)", "valence_spin_splitting_meV": 0, "valence_spin_splitting_coefficient_α_eV_Å": 0, "conduction_spin_splitting_meV": 0, "conduction_spin_splitting_coefficient_α_eV_Å": 0}, "structure": {"cell": {"a": 4.131, "b": 13.728, "c": 10.35}, "sites": [["Ag", "4c", 0, 0.4682, 0.25], ["Ba", "4c", 0, 0.7462, 0.25], ["Y", "4a", 0, 0, 0], ["S", "4c", 0, 0.076, 0.25], ["S", "8f", 0, 0.3666, 0.05]], "relaxed_in": "r²SCAN", "starting_structure": "a calculated one from the Alexandria database"}, "ground_state": {"method": "r²SCAN", "program": "dft", "energy_above_hull_meV_per_atom": 0, "magnetic_order": "none"}, "notes_on_the_results": {"notes": ["Without the coupling, the valence edge at Γ has three levels within 141 meV. With it, the second pair of levels there lies 86 meV lower than the first, and the third 149 meV lower. The closest fit to one threefold level has a split-off energy of 42 meV. That doesn't count as a value, since unrelated levels can fit so small an energy by chance.", "Without the coupling, the conduction edge isn't a threefold level that lies clear of the other bands, so it gets no split-off energy."]}, "run_times": {"this_property": ["r²SCAN+SOC single point with band energies (12 atoms, 48 k-points, with a search for the band edges over many further k-points): 13 s on 16 vCPUs (AMD EPYC)."]}}